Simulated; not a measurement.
{"formula": "Ni5Zn2GeB2", "space_group": "P4/mbm", "property": "plasma frequency and Fermi velocity", "method": {"name": "r²SCAN", "program": "The DFT code and BoltzTraP2 26.3.1", "known_error": "In our tests on 28 metals, its plasma frequencies missed the measured ones by 13% in the median and were mostly too high, most of all in the magnets Fe and FeSn, at 1.7 and 2.6 times the measured."}, "notes": ["BoltzTraP2 interpolated the bands from 1656 irreducible k-points. The sums over the Fermi surface are at 300 K, without spin–orbit coupling. The plasma frequency is Drude's, unscreened. All electrons are taken to have one mean free path λ, which isn't calculated. Correlations that make electrons heavier are left out."], "structure": {"cell": {"a": 8.598, "c": 2.828}, "sites": [["Ni", "2c", 0, 0.5, 0.5], ["Ni", "8j", 0.0697, 0.219, 0.5], ["Zn", "4g", 0.1759, 0.6759, 0], ["Ge", "2a", 0, 0, 0], ["B", "4g", 0.377, 0.877, 0]], "relaxed_in": "r²SCAN", "starting_structure": "a calculated one from the Alexandria database"}, "values": {"plasma_frequency_eV": 3.9, "rms_fermi_velocity_1e5_m_per_s": 3.77, "resistivity_times_mean_free_path_1e-16_ohm_m2": 13.2, "lowest_plasma_frequency_eV": 3.18, "highest_plasma_frequency_eV": 5.04, "resistivity_times_mean_free_path_along_best_axis_1e-16_ohm_m2": 8.61, "resistivity_times_mean_free_path_along_worst_axis_1e-16_ohm_m2": 18.1}, "ground_state": {"method": "r²SCAN", "program": "dft", "energy_above_hull_meV_per_atom": 64, "magnetic_order": "none"}, "notes_on_the_results": {"notes": ["The plasma frequency is 3.18 eV in the ab plane and 5.04 along c, with a root mean square of 3.90. On their own k-mesh, these sums have 0.43 states per eV and atom at the Fermi level.", "The resistivity times λ is 18.1 × 10⁻¹⁶ Ω m² in the ab plane and 8.61 along c, with a harmonic mean of 13.2."]}, "run_times": {"this_property": ["r²SCAN single point with band energies, 11 runs (20 atoms, 224 k-points): from 21 s (bands at 54 k-points) to 95 s (bands at 320 k-points) on 16 vCPUs (Intel Xeon), summing to 11 min.", "BoltzTraP2, band interpolation and Boltzmann transport, 5 runs (20 atoms, 9 bands): from 3 s (54 irreducible k-points) to 18 s (1,656 irreducible k-points) on 4 vCPUs (AMD EPYC), summing to 35 s.", "Together these used 3.0 vCPU-hours."]}}